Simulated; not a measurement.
{"formula": "Mn2FeGe3", "space_group": "Cmmm", "property": "relaxed structure and formation energy", "method": {"name": "r²SCAN", "program": "dft", "known_error": "On magnetic metals in our tests, it missed measured formation enthalpies by 0.08 eV per atom and volumes by 2% on average."}, "notes": ["A learned potential took the relaxation's first steps, and DFT finished it. No distortion of lower symmetry was looked for, except any that an order of spins or orbitals brings, so the crystal may be unstable against one.", "The hull is built from a list of measured and predicted phases of these elements, in the same method. Most of those were relaxed by a learned potential and then loosely by DFT, which in a few left the potential's cell as it was.", "In our tests the cohesive energies of 22 transition metals missed by 0.4 eV per atom on average, and a compound carries its elements' errors in proportion.", "The states at the Fermi level are averaged over about 0.1 eV.", "A label such as Ge1 counts that element's sites, in the structure's order.", "The formation energy is relative to antiferromagnetic δ-Mn (lower in r²SCAN than its usual form), ferromagnetic bcc Fe and diamond Ge.", "Our list of phases has no other structure of this formula, so none was compared.", "r²SCAN puts the magnetic metals Cr, Fe and Co too low in energy beside many of their compounds, so one that has been made can seem unstable, most of all where that element is among its competing phases. In our tests, the formation energies of CoSb, Co₂P, Zr₂Co, HfCo₂, FeGe, FeSi and Cr₃Si lay about 0.1 to 0.2 eV per atom above measured ones, but those of Pt's alloys with Cr or Fe (CrPt₃, FePt, FePt₃ and Fe₃Pt) lay about as far below.", "r²SCAN can give a metal moments that are too large, or that the real one lacks, and can choose the wrong order."], "structure": {"cell": {"a": 5.057, "b": 8.614, "c": 4.094}, "sites": [["Mn", "4e", 0.25, 0.25, 0], ["Fe", "2a", 0, 0, 0], ["Ge", "2b", 0.5, 0, 0], ["Ge", "4j", 0, 0.1654, 0.5]], "relaxed_in": "r²SCAN", "before_relaxation": {"source": "a calculated one from the Open Quantum Materials Database", "space_group": "Cmmm", "cell": {"a": 5.051, "b": 8.649, "c": 4.062}, "sites": [["Mn", "4e", 0.25, 0.25, 0], ["Fe", "2a", 0, 0, 0], ["Ge", "2b", 0.5, 0, 0], ["Ge", "4j", 0, 0.1667, 0.5]]}}, "values": {"formation_energy_eV_per_atom": -0.079, "energy_above_hull_meV_per_atom": 54, "cohesive_energy_eV_per_atom": 3.87, "band_gap_eV": 0.0, "states_at_fermi_level_per_eV_per_atom": 0.38, "unenhanced_sommerfeld_coefficient_mJ_per_K2_per_mol_of_atoms": 0.89, "density_g_per_cm3": 7.15, "volume_Å3_per_atom": 14.86, "magnetic_order": "ferromagnetic", "kind_of_order_is_decided_in_this_method": true, "net_moment_μB_per_formula_unit": 6.16, "dimensions_of_bonding": 3, "is_polar": false, "nearest_neighbours_Å": {"Fe–Ge": 2.49, "Mn–Fe": 2.5, "Mn–Ge": 2.5}, "neighbours": {"Mn": "2 Fe at 2.50 Å, 6 Ge (2 at 2.50 and 4 at 2.51 Å) and 2 Mn at 2.53 Å", "Fe": "6 Ge (4 at 2.49 and 2 at 2.53 Å) and 4 Mn at 2.50 Å", "Ge1": "4 Mn at 2.50 Å and 2 Fe at 2.53 Å", "Ge2": "2 Fe at 2.49 Å, 4 Mn at 2.51 Å and 3 Ge (1 at 2.85 and 2 at 2.92 Å)"}, "lowest_mixture_of_other_formulas": [{"formula": "Mn4FeGe3", "space_group": "P-31m", "share_of_atoms": 0.444, "formation_energy_eV_per_atom": -0.181, "structure_is_from": "the Materials Project"}, {"formula": "MnFeGe", "space_group": "Pnma", "share_of_atoms": 0.333, "formation_energy_eV_per_atom": -0.157, "structure_is_by_analogy": true}, {"formula": "Ge", "share_of_atoms": 0.222}], "energy_above_that_mixture_meV_per_atom": 54}, "notes_on_the_results": {"notes": ["The relaxed crystal is itself among the listed phases, one from OQMD."]}, "run_times": {"relaxation_and_ground_state": ["The learned potential PET-OMat, first guess at the structure, which DFT may not use (6 atoms): 9 s on 4 vCPUs (AMD EPYC).", "r²SCAN single point, 10 runs (6 atoms): from 10 s (504 k-points, light settings) to 80 s (1,000 k-points, spin-polarised) on 4 vCPUs, summing to 7.2 min.", "r²SCAN single point, 13 runs (spin-polarised): from 13 s (12 atoms, 256 k-points, light settings) to 74 s (6 atoms, 504 k-points, light settings) on 16 vCPUs, summing to 6.6 min.", "r²SCAN relaxation, 6 runs (spin-polarised): from 54 s (6 atoms, 420 k-points, 5 steps) to 84 s (12 atoms, 256 k-points, 5 steps) on 16 vCPUs (AMD EPYC), summing to 6.5 min.", "r²SCAN relaxation, with its SCF unconverged (6 atoms, 420 k-points, spin-polarised, 7 steps): 2.8 min on 16 vCPUs (Intel Xeon).", "r²SCAN single point with band energies (6 atoms, 1,000 k-points, bands at 393 k-points, spin-polarised): 38 s on 16 vCPUs (AMD EPYC).", "Together these used 4.9 vCPU-hours."]}}